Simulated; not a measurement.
{"formula": "CaMg8Ga4", "space_group": "I4/mmm", "property": "Bader charges", "method": {"name": "r²SCAN, with Bader's analysis of the density", "program": "our DFT code", "known_error": "In our tests on over 100 crystals, our DFT code's and VASP's mean charges of an element differed by 0.01 e in the median, and by about 0.3 e at most, in perchlorates, where our DFT code's match a calculation with all the electrons."}, "notes": ["A Bader charge is not an oxidation state: in a salt it's usually smaller, and in an alloy it also counts how the atoms share the space.", "Our own script averages the atoms' charges, and gives any maximum of the density on a bond between two like atoms of a non-metal or metalloid to those atoms.", "Electrons between the atoms, as in an electride, count as an atom's unless the density has a maximum there."], "caution": "Some of these results are doubtful; see the notes after them.", "values": {"mean_charges_e": {"Ca": 1.3, "Mg": null, "Ga": -2.49}, "mean_basin_volumes_Å3": {"Ca": 16.7, "Mg": 10.2, "Ga": 40.8}, "electrons_outside_the_atoms_per_formula_unit": null}, "structure": {"cell": {"a": 9.778, "c": 5.684}, "sites": [["Ca", "2a", 0, 0, 0], ["Mg", "8i", 0.3492, 0, 0], ["Mg", "8j", 0.2838, 0.5, 0], ["Ga", "8f", 0.25, 0.25, 0.25]], "relaxed_in": "r²SCAN", "starting_structure": "a calculated one from the Alexandria database"}, "ground_state": {"method": "r²SCAN", "program": "our DFT code", "energy_above_hull_meV_per_atom": 46, "magnetic_order": "none"}, "notes_on_the_results": {"notes": ["The density has maxima away from the nuclei, whose 0.99 electrons per formula unit belong to no atom.", "Some are so faint that a small change of the density could remove them. Mg has +1.21 e with them and about +1.08 without, so its charge is not settled.", "The basins leave out 4% of the cell, where the density is under 0.001 electrons per bohr³ or belongs to no atom."]}, "run_times": {"this_property": ["Our DFT code, r²SCAN single point with Bader charges (13 atoms, 320 k-points): 34 s on 4 vCPUs (AMD EPYC)."]}}